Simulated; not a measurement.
{"formula": "Y6Au2Se3S", "space_group": "C2/m", "property": "Mössbauer parameters", "of": {"nucleus": "197Au"}, "method": {"name": "r²SCAN", "program": "dft", "known_error": "Those of linear gold(I) were 11 to 38% too small, and those of square-planar gold(III) up to 1.9 mm/s off, most of all where the measured one is near zero."}, "notes": ["Spin–orbit coupling is left out, which can move the gradients at and beside Au. In our tests it moved some heavy elements' by next to nothing, and Bi's in Bi₂Se₃ by over half.", "The line was fitted to shifts from −1.47 to +2.45 mm/s, so one outside that range may be further off."], "values": {"sites": {"Au": {"isomer_shift_mm_per_s": null, "quadrupole_splitting_mm_per_s": -2.93, "Vzz_1e21_V_per_m2": -25.8, "asymmetry": 0.66, "Vzz_axis": "at 45° to its shortest bond (to Y)"}}}, "structure": {"cell": {"a": 18.295, "b": 3.986, "c": 8.389, "beta": 107.81}, "sites": [["Y", "4i", 0.1606, 0, 0.1014], ["Y", "4i", 0.1671, 0, 0.6079], ["Y", "4i", 0.4921, 0, 0.2556], ["Au", "4i", 0.3229, 0, 0.1365], ["Se", "2a", 0, 0, 0], ["Se", "4i", 0.3402, 0, 0.6472], ["S", "2c", 0, 0, 0.5]], "relaxed_in": "r²SCAN", "starting_structure": "a calculated one from the Alexandria database"}, "ground_state": {"method": "r²SCAN", "program": "dft", "energy_above_hull_meV_per_atom": 32, "magnetic_order": "none"}, "notes_on_the_results": {"notes": ["The parameters are for atoms at rest. Velocities are for the γ ray of 77.3 keV. The splitting has the sign of eQVzz, for the ground level's tabulated quadrupole moment Q of +547 mb (Stone, IAEA, INDC(NDS)-0833, 2021).", "At Au the isomer shift comes out as +7.69 mm/s.", "By Löwdin's projections in the DFT code, Au's d orbitals hold 9.54 electrons, and dxy + dx²−y² − (dxz + dyz)/2 − dz² is +0.03, with z along the axis of Vzz. These counts move charge from anions to cations, so they compare only between sites with like neighbours, and to about 0.03 electron. A positive imbalance makes Vzz more positive, but uneven p orbitals, which aren't counted, often outweigh it.", "The isomer shift is against a source in Pt, from the density at the nucleus by a straight line that is fitted to the measured shifts of 12 sites. It misses those by nearly a fifth of their range, so the shift isn't given as a value."]}, "run_times": {"this_property": ["r²SCAN single point with electric field gradients (12 atoms, 756 k-points): 53 s on 16 vCPUs (Intel Xeon).", "r²SCAN single point with electric field gradients on a coarser k-mesh as a check (12 atoms, 405 k-points): 1.7 min on 4 vCPUs (Intel Xeon).", "r²SCAN single point (12 atoms, 405 k-points): 22 s on 16 vCPUs (AMD EPYC).", "Together these used 27 vCPU-minutes."]}}